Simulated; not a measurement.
{"material": "amorphous La₀.₆Mg₀.₄O₁.₃ on 4H-SiC", "family": "amorphous insulators on GaN and silicon carbide", "design": {"channel": "4H-SiC", "host": "La", "guest": "Mg", "share": 0.4, "nitrogen": 0}, "what": "one cell of amorphous La₀.₆Mg₀.₄O₁.₃", "formula": "La26Mg17O56", "method": "Quenched from the melt with the learned potential PET-MAD, which also gave the vibrations, and relaxed with its cell in r²SCAN (our DFT code). The gap with vibrations is from one snapshot, so its difference from the gap at rest is noisy. A gap is at Γ. It passes over one filled level for every 20 anions, and up to as many empty ones that are spread over fewer than ten atoms. The optical permittivity is from r²SCAN in VASP.", "check_against_measurements": {"summary": "Barriers for holes were compared with 18 photoemission values from three groups, mostly of simple oxides on GaN. A change of insulator within one group's values was 0.63 eV off, against 1.03 eV for predicting no change, but among the metal oxides alone it was hardly better than predicting no change. Barriers for electrons failed the same check (1.6 eV off, no better than no change), and oxynitrides, the interface's own dipole and the other properties are unchecked.", "properties": {"barrier for holes": {"bar": "missed, with an error in a change of 0.63 eV, where 0.5 was allowed and predicting no change gives 1.03", "least_change_taken_as_resolved": "0.65 eV"}}, "failed": {"barrier for electrons": "an error in a change of 1.63 eV, against a bar of 0.50 and 1.60 for predicting no change"}}, "known_limit": "Against 12 measured cases on GaN and SiC, ten of this method's conduction edges were within about 0.8 eV, as often high as low. MgO's was about 3 eV too low, and that of an oxide of Al and Ti 1.5 eV too high. So a change in the barrier for electrons between insulators was no better than predicting none.", "caveats": ["By our own rule, a cell is partly crystallised if its cations' strongest Bragg peak is over half a perfect crystal's. Glassy ones have 0.15 to 0.4 of it, and some lie between.", "The hybrid's gaps of these glasses can miss those of real films by about 2 eV either way. Silica's is 9.9 eV against a measured 8.9 (Afanas'ev and Stesmans, 2000), and MgO's barriers on GaN are 2.3 eV for holes and 0.1 for electrons, against a measured 1.2 and 2.8 (Supardan and colleagues, 2019)."], "quench_ps": 13.8, "partly_crystallised": false, "density_g_cm3": 5.265, "optical_permittivity_zz": 3.812, "gap_ev": {"r2scan": 3.783, "hse06": 4.752, "dielectric_dependent_pbe0": 5.59, "dielectric_dependent_pbe0_with_vibrations": 5.301}, "cations": {"La": {"anions_around": 6.308, "median_bond_angstrom": 2.464}, "Mg": {"anions_around": 4.353, "median_bond_angstrom": 1.989}}, "largest_force_left_ev_angstrom": 0.036, "structure_from_learned_potential": {"lattice_angstrom": [[11.576, 0.0, 0.0], [0.0, 11.576, 0.0], [0.0, 0.0, 11.576]], "sites_fractional": [["O", 0.9615, 0.4334, 0.2526], ["La", 0.1364, 0.5473, 0.2397], ["La", 0.5182, 0.0624, 0.7563], ["La", 0.7318, 0.8406, 0.8399], ["O", 0.7087, 0.1282, 0.6856], ["O", 0.1969, 0.1357, 0.4652], ["Mg", 0.8371, 0.4704, 0.1426], ["La", 0.2403, 0.8008, 0.548], ["La", 0.6709, 0.6067, 0.4055], ["Mg", 0.0116, 0.0662, 0.4245], ["O", 0.6536, 0.0082, 0.9093], ["O", 0.4504, 0.1953, 0.6172], ["La", 0.1967, 0.9904, 0.2665], ["La", 0.6289, 0.3106, 0.6012], ["O", 0.5511, 0.222, 0.907], ["O", 0.3127, 0.3875, 0.8562], ["O", 0.2405, 0.3712, 0.3225], ["O", 0.5313, 0.9632, 0.5662], ["La", 0.9242, 0.2663, 0.6442], ["O", 0.01, 0.7444, 0.6086], ["La", 0.4447, 0.8135, 0.9576], ["La", 0.1134, 0.5363, 0.6224], ["O", 0.6218, 0.7338, 0.9907], ["O", 0.8431, 0.8585, 0.0185], ["O", 0.0591, 0.6389, 0.0719], ["Mg", 0.0598, 0.7782, 0.7859], ["O", 0.535, 0.5179, 0.9248], ["Mg", 0.1759, 0.3034, 0.4608], ["O", 0.0469, 0.611, 0.8094], ["La", 0.0168, 0.2574, 0.1112], ["O", 0.7067, 0.1354, 0.147], ["O", 0.8634, 0.5876, 0.4765], ["Mg", 0.1631, 0.0845, 0.6242], ["O", 0.7847, 0.3458, 0.7667], ["Mg", 0.844, 0.6838, 0.6252], ["O", 0.0329, 0.3769, 0.5138], ["O", 0.3615, 0.5685, 0.2444], ["La", 0.5202, 0.085, 0.0804], ["O", 0.5669, 0.4258, 0.4343], ["Mg", 0.5634, 0.8032, 0.5946], ["O", 0.7681, 0.6311, 0.7732], ["Mg", 0.3412, 0.3061, 0.69], ["La", 0.3759, 0.4965, 0.4348], ["O", 0.8694, 0.9725, 0.3824], ["Mg", 0.9541, 0.9447, 0.9295], ["O", 0.5274, 0.7971, 0.763], ["La", 0.6683, 0.2864, 0.2952], ["O", 0.3383, 0.897, 0.3939], ["O", 0.2669, 0.6536, 0.715], ["La", 0.9606, 0.7782, 0.3839], ["O", 0.5749, 0.6888, 0.252], ["O", 0.1623, 0.417, 0.0822], ["Mg", 0.4827, 0.369, 0.8726], ["O", 0.611, 0.1477, 0.424], ["O", 0.918, 0.891, 0.7738], ["O", 0.3103, 0.6841, 0.0318], ["O", 0.4071, 0.006, 0.9153], ["O", 0.0981, 0.8572, 0.9366], ["O", 0.2309, 0.172, 0.7502], ["La", 0.5309, 0.5261, 0.1315], ["O", 0.5081, 0.329, 0.1609], ["O", 0.5358, 0.8945, 0.1383], ["O", 0.1649, 0.9268, 0.6984], ["O", 0.1126, 0.7938, 0.244], ["O", 0.0221, 0.1071, 0.254], ["La", 0.7538, 0.1941, 0.915], ["La", 0.4199, 0.0895, 0.4457], ["La", 0.3118, 0.2941, 0.1563], ["Mg", 0.6717, 0.7819, 0.1449], ["O", 0.1963, 0.6257, 0.4515], ["La", 0.8999, 0.4836, 0.8665], ["Mg", 0.6796, 0.5988, 0.9155], ["O", 0.8582, 0.3444, 0.0264], ["La", 0.1989, 0.5524, 0.9311], ["O", 0.7305, 0.7976, 0.5613], ["La", 0.3943, 0.7782, 0.2436], ["O", 0.7035, 0.4797, 0.2419], ["La", 0.215, 0.0206, 0.9037], ["Mg", 0.0026, 0.9191, 0.627], ["O", 0.0904, 0.9147, 0.4592], ["La", 0.8489, 0.9983, 0.1777], ["O", 0.8082, 0.5843, 0.025], ["O", 0.0486, 0.3648, 0.7896], ["O", 0.9303, 0.0952, 0.0005], ["O", 0.7997, 0.3121, 0.4745], ["O", 0.9852, 0.0848, 0.5923], ["O", 0.4885, 0.6626, 0.5326], ["Mg", 0.1613, 0.7822, 0.0763], ["O", 0.4911, 0.4097, 0.7045], ["O", 0.3674, 0.1172, 0.2374], ["O", 0.2802, 0.9076, 0.1047], ["La", 0.7288, 0.012, 0.5214], ["Mg", 0.9076, 0.4308, 0.4151], ["La", 0.4539, 0.5991, 0.7293], ["O", 0.8238, 0.7708, 0.2304], ["Mg", 0.1788, 0.2851, 0.864], ["O", 0.1851, 0.1891, 0.0099], ["O", 0.2659, 0.3998, 0.5728], ["Mg", 0.9045, 0.7132, 0.0826]]}, "structure_after_r2scan": {"lattice_angstrom": [[11.849, 0.13, -0.461], [0.13, 11.818, 0.021], [-0.461, 0.021, 11.103]], "sites_fractional": [["O", 0.9845, 0.4175, 0.2434], ["La", 0.1449, 0.5326, 0.2429], ["La", 0.5056, 0.0601, 0.7647], ["La", 0.7101, 0.8372, 0.8417], ["O", 0.6945, 0.1093, 0.7103], ["O", 0.2208, 0.1457, 0.4535], ["Mg", 0.8454, 0.4587, 0.1437], ["La", 0.2416, 0.801, 0.5474], ["La", 0.6991, 0.5914, 0.4318], ["Mg", 0.9865, 0.0657, 0.4148], ["O", 0.6286, 0.9847, 0.937], ["O", 0.4444, 0.1987, 0.6214], ["La", 0.1894, 0.0002, 0.2717], ["La", 0.6308, 0.2983, 0.6117], ["O", 0.5524, 0.2111, 0.9058], ["O", 0.3253, 0.3879, 0.8639], ["O", 0.2589, 0.3698, 0.3185], ["O", 0.5339, 0.955, 0.5763], ["La", 0.9443, 0.2712, 0.6425], ["O", 0.0183, 0.7661, 0.5995], ["La", 0.4407, 0.8192, 0.9777], ["La", 0.0896, 0.5455, 0.5994], ["O", 0.6174, 0.7255, 0.0098], ["O", 0.8547, 0.8492, 0.9923], ["O", 0.0744, 0.6525, 0.0799], ["Mg", 0.0999, 0.768, 0.7686], ["O", 0.5661, 0.498, 0.931], ["Mg", 0.1849, 0.3089, 0.455], ["O", 0.0147, 0.6259, 0.79], ["La", 0.0187, 0.2559, 0.1051], ["O", 0.7192, 0.1389, 0.1453], ["O", 0.8946, 0.5782, 0.491], ["Mg", 0.1717, 0.0877, 0.6033], ["O", 0.791, 0.3337, 0.7565], ["Mg", 0.8644, 0.7196, 0.6632], ["O", 0.0397, 0.3694, 0.5028], ["O", 0.3533, 0.5835, 0.2492], ["La", 0.5347, 0.0782, 0.0927], ["O", 0.5786, 0.4286, 0.4444], ["Mg", 0.5448, 0.7906, 0.5986], ["O", 0.7626, 0.6425, 0.7859], ["Mg", 0.3406, 0.3146, 0.6884], ["La", 0.3939, 0.4928, 0.4466], ["O", 0.8599, 0.9625, 0.3951], ["Mg", 0.9468, 0.9365, 0.8938], ["O", 0.5072, 0.782, 0.7718], ["La", 0.6743, 0.2839, 0.3], ["O", 0.331, 0.9099, 0.4055], ["O", 0.2344, 0.6666, 0.7234], ["La", 0.9697, 0.7788, 0.3795], ["O", 0.5865, 0.6659, 0.271], ["O", 0.1635, 0.4155, 0.0653], ["Mg", 0.4945, 0.3617, 0.8776], ["O", 0.6142, 0.1499, 0.4355], ["O", 0.88, 0.8968, 0.7287], ["O", 0.3645, 0.6351, 0.9663], ["O", 0.3904, 0.0074, 0.9262], ["O", 0.0988, 0.864, 0.9141], ["O", 0.22, 0.1857, 0.7405], ["La", 0.5062, 0.5373, 0.1221], ["O", 0.5088, 0.3429, 0.1605], ["O", 0.5398, 0.8893, 0.1726], ["O", 0.1738, 0.9362, 0.6925], ["O", 0.0409, 0.8739, 0.1984], ["O", 0.0093, 0.1156, 0.252], ["La", 0.7542, 0.1893, 0.9156], ["La", 0.4256, 0.0925, 0.4423], ["La", 0.3205, 0.2915, 0.1456], ["Mg", 0.6656, 0.7726, 0.1731], ["O", 0.1524, 0.6538, 0.4247], ["La", 0.8892, 0.486, 0.8552], ["Mg", 0.6863, 0.6011, 0.9324], ["O", 0.858, 0.3403, 0.018], ["La", 0.1815, 0.5553, 0.9248], ["O", 0.7094, 0.7739, 0.5631], ["La", 0.4133, 0.7769, 0.288], ["O", 0.7567, 0.4608, 0.2811], ["La", 0.2041, 0.0321, 0.8888], ["Mg", 0.0066, 0.9309, 0.6184], ["O", 0.0955, 0.9314, 0.4465], ["La", 0.863, 0.9835, 0.1617], ["O", 0.8277, 0.578, 0.0299], ["O", 0.0588, 0.392, 0.7934], ["O", 0.9284, 0.0851, 0.9749], ["O", 0.8075, 0.3066, 0.4821], ["O", 0.9994, 0.0942, 0.5878], ["O", 0.4347, 0.682, 0.5234], ["Mg", 0.1326, 0.805, 0.0789], ["O", 0.4887, 0.4156, 0.6986], ["O", 0.3718, 0.1166, 0.2269], ["O", 0.2835, 0.8541, 0.1343], ["La", 0.7257, 0.9915, 0.5421], ["Mg", 0.905, 0.4214, 0.3978], ["La", 0.4275, 0.5925, 0.7644], ["O", 0.8255, 0.7665, 0.2257], ["Mg", 0.1863, 0.2984, 0.8653], ["O", 0.1817, 0.1906, 0.0067], ["O", 0.2629, 0.4207, 0.5713], ["Mg", 0.9073, 0.7133, 0.0813]]}, "run_times": ["r²SCAN and HSE06 on the channel's crystal in our DFT code (8 atoms): 8 s on 16 vCPUs (Intel Xeon).", "melt, quench and vibrations of the glass with PET-MAD, 6 runs (99 atoms): 1,630 to 2,164 s each on 4 vCPUs (AMD EPYC).", "r²SCAN relaxation of the glass in our DFT code, 6 runs (99 atoms): 138 to 864 s each on 16 vCPUs (AMD EPYC, Intel Xeon).", "levels of the glass in our DFT code, once with HSE06 and twice with dielectric-dependent PBE0, 6 runs (99 atoms): 284 to 482 s each on 16 vCPUs (AMD EPYC, Intel Xeon).", "melt and quench of the insulator on the channel with PET-MAD, 10 runs (272 atoms): 748 to 1,595 s each on 16 vCPUs (AMD EPYC, Intel Xeon).", "r²SCAN relaxation of the stack in our DFT code, 10 runs (368 atoms): 247 to 835 s each on 16 vCPUs (AMD EPYC, Intel Xeon)."]}